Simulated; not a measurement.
{"formula": "Ta5Ge3", "space_group": "I4/mcm", "property": "surface energy and work function", "of": {"face": "(1 1 2)", "terminations": ["Ge, with 2 Ta at 0.13 Å beneath it as cut", "Ta2Ge4, with Ge at 1.00 Å beneath it as cut"]}, "method": {"name": "r²SCAN on a slab", "program": "dft", "known_error": "In our r²SCAN tests, work functions were 0.2 eV too low on average and up to 0.7 (37 faces of 16 crystals), and five elements' mean surface energies within 21% of measurement; compounds' are untested."}, "notes": ["The surface stress is rough: in our test on one face of a metal, it went from 0.8 to 1.9 N/m with the mesh and the thickness.", "The cut breaks 26.6 Ta–Ge (2.58 to 3.01 Å), 25.2 Ta–Ta (2.85 to 3.52 Å) and 1.4 Ge–Ge (2.55 Å) bonds per nm², for the two new faces together.", "The slab's two sides differ, so its energy and stress are their means, and any pair of numbers is in the order of the terminations.", "The slab is bare and stoichiometric. A learned potential (PET-OMat) chose its cut and starting positions, from which r²SCAN relaxed it, with its middle held. A reconstruction may have been missed, and no other thickness was tried.", "The values leave out spin–orbit coupling."], "structure": {"cell": {"a": 6.627, "c": 12.023}, "sites": [["Ta", "4c", 0, 0, 0], ["Ta", "16l", 0.1608, 0.6608, 0.1539], ["Ge", "4a", 0, 0, 0.25], ["Ge", "8h", 0.364, 0.864, 0]], "relaxed_in": "r²SCAN", "starting_structure": "a calculated one from the Materials Project", "slab": {"atoms": 48, "thickness_A": 11.1, "surface_cell": {"a": 7.62, "b": 9.37, "gamma": 90.0}}}, "values": {"mean_surface_energy_J_per_m2": 1.96, "work_function_eV": [4.41, 4.49], "mean_tensile_surface_stress_averaged_over_directions_N_per_m": 3.1, "outer_atoms_move_out_from_slab_middle_A": [{"Ge": 0.34}, {"Ta": -0.3, "Ge": {"least": -0.1, "greatest": 0.18}}]}, "ground_state": {"method": "r²SCAN", "program": "dft", "energy_above_hull_meV_per_atom": 0, "magnetic_order": "none"}, "run_times": {"this_property": ["The learned potential PET-OMat, first guess at the structure, which DFT may not use (16 atoms): 10 s on 4 vCPUs (AMD EPYC).", "The learned potential PET-OMat, screening and relaxations of candidate slabs, 3 runs (at most 112 atoms): from 51 s (1 face) to 2.9 min (13 faces) on 16 vCPUs, summing to 4.9 min.", "r²SCAN relaxation in a fixed cell, 3 runs (cell with vacuum): from 25 s (32 atoms, 36 k-points, 5 steps) to 99 s (64 atoms, 18 k-points, 6 steps) on 16 vCPUs (AMD EPYC), summing to 3.6 min.", "r²SCAN single point, 3 runs: from 89 s (16 atoms, 864 k-points) to 5.2 min (32 atoms, 432 k-points) on 4 vCPUs (AMD EPYC), summing to 11 min.", "r²SCAN single point, 3 runs: from 19 s (32 atoms, 81 k-points, cell with vacuum) to 93 s (64 atoms, 36 k-points, cell with vacuum) on 16 vCPUs (AMD EPYC), summing to 2.2 min.", "Together these used 3.6 vCPU-hours.", "These runs were for 3 cuts of its faces together."]}}